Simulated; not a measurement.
{"formula": "PuHIBr", "space_group": "R3m", "property": "band gap", "method": {"name": "HSE06, without phonons or spin–orbit coupling", "program": "dft", "known_error": "We have no test on such magnets, and in our tests on four magnetic dioxides of actinides HSE06 missed the measured gap by 0.3 eV on average."}, "notes": ["Whether the gap is direct is judged in the zone of the magnetic cell, which is twice as large as the crystal's primitive cell and folds its bands.", "Spin–orbit coupling, which is left out, splits the 5f bands of plutonium, and may change this gap markedly.", "HSE06 with spin–orbit coupling isn't set up here for magnets.", "The remaining notes are on the crystal's structure and ground state.", "A partly filled 5f shell has several states in r²SCAN, and a calculation can end in one that is up to 0.1 eV per atom above the lowest, with another gap and another ranking of the magnetic orders.", "r²SCAN puts the filled 5f levels of plutonium too high and the empty ones too low, so the real gap may be much wider than r²SCAN's, as it was by 1.5 to 2 eV in our tests of three dioxides. Spin–orbit coupling, which is left out, splits the 5f bands of plutonium, and may change the band gap markedly.", "r²SCAN+rVV10 can choose the wrong magnetic order, or give one to a crystal that really has none."], "caution": "The crystal's structure or ground state is in some doubt; see the notes after the results.", "structure": {"cell": {"a": 4.004, "c": 22.112}, "sites": [["Pu", "3a", 0, 0, 0], ["H", "3a", 0, 0, 0.3315], ["I", "3a", 0, 0, 0.5681], ["Br", "3a", 0, 0, 0.7527]], "relaxed_in": "r²SCAN+rVV10", "starting_structure": "a calculated one from the Alexandria database"}, "values": {"band_gap_eV": 2.83, "gap_type": "indirect", "least_direct_gap_eV": 3.07, "band_gap_with_spin_orbit_eV": null}, "ground_state": {"method": "r²SCAN+rVV10", "program": "dft", "energy_above_hull_meV_per_atom": 3, "band_gap_eV": 0.63, "magnetic_order": "antiferromagnetic"}, "notes_on_the_results": {"notes": ["The remaining notes are on the crystal's structure and ground state.", "The ground state's moments on plutonium are the spins alone, without the orbital moments that spin–orbit coupling brings. The real moments on plutonium, and their order, may be quite different, or they may vanish.", "In its magnetic order, a distortion strains the crystal by up to 0.2% and shifts atoms by up to 0.01 Å, which is averaged out in the structure that is given."]}, "run_times": {"this_property": ["HSE06 single point with band energies, 2 runs (8 atoms, 45 k-points, bands at 9 k-points, spin-polarised): 4.1 to 14 min each on 16 vCPUs (AMD EPYC).", "PBEsol+U single point, 2 runs (8 atoms, 12 k-points, spin-polarised): 13 to 30 s each on 4 vCPUs (Intel Xeon).", "PBEsol+U search for the lowest filling of the orbitals (8 atoms, 12 k-points, spin-polarised, light settings): 4.9 min on 4 vCPUs (Intel Xeon).", "Together these used 5.3 vCPU-hours."]}}